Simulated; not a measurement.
{"material": "amorphous B₂Hf₂O₇ on SiGe₃", "family": "amorphous insulators on silicon, germanium and other cubic channels", "design": {"channel": "SiGe3", "host": "Hf", "guest": "B", "share": 0.5, "nitrogen": 0}, "what": "one periodic stack of amorphous B₂Hf₂O₇ and SiGe₃(001), with two interfaces", "formula": "Hf24B24Ge64O100Si24", "method": "A stack is periodic, with two abrupt interfaces on SiGe₃(001), and has no native oxide, interlayer, hydrogen or fixed charge. The insulator has just enough extra anions to take the electrons of the faces' cut bonds. The channel is an unstrained, ordered cell of eight atoms, and not a random alloy. The insulator was melted and quenched between the faces by the learned potential PET-MAD, with every mass set to 25 u, under restraints that keep the channel whole, its back bonds free of anions, the anions apart and the film unpolarised. Then r²SCAN relaxed it for up to about eight steps at one k-point, with the channel's inner planes held, and lined up the two sides by the potentials at their atoms. The insulator's edges are medians over 6 cells of the glass alone, which PET-MAD quenched and r²SCAN relaxed. They are from PBE0 with 1/ε∞ of exact exchange, in one snapshot of PET-MAD's zero-point and 300 K vibrations. The channel's edges are HSE06's at r²SCAN's lattice, with the valence edge raised as spin–orbit coupling raises r²SCAN's. The code is our DFT code, but for the channel's lattice and spin–orbit shift and the glass's ε∞, which are VASP's.", "check_against_measurements": {"summary": "This method failed its check, against internal photoemission from one group on 12 channels and photoemission from seven groups on silicon. Between channels, a change in the insulator's conduction edge over the channel's valence edge was 0.68 eV off (root mean square), where 0.5 was allowed and predicting no change gives 0.70. A change of insulator was 0.69 eV off for electrons, against 0.64, and 0.87 for holes, against 0.92. Without silica, both were about twice as far off as predicting no change. Against internal photoemission, the conduction edges of insulators other than silica lay 0.5 eV too low on silicon, on average, and 0.5 eV too high on germanium. Barriers for holes were 0.7 eV too high on average, and Al₂O₃'s and HfO₂'s on silicon 0.9 to 2.3 eV too high. Nine of the alloy channels weren't compared, SiGe among them. The channel's gap, which the barrier for electrons subtracts, is unchecked, as are the density, the permittivity and the bonds.", "properties": {}}, "caveats": ["The potential feels no long-range field, and it sets where the ions near the interface end up, and so the interface's dipole. Melting eight pairs again in r²SCAN moved their mean barriers by up to 0.7 eV, and the standard errors leave that out.", "A stack has a gap if r²SCAN gives it over 0.3 eV at its one k-point. The others are averaged in, and the mean is unsound if they are the majority.", "By our own rule, a cell is partly crystallised if its cations' strongest Bragg peak is over half a perfect crystal's. Glassy ones have 0.15 to 0.4 of it, and some lie between.", "The hybrid's gaps of these glasses can miss those of real films by about 2 eV either way. Silica's is 9.9 eV against a measured 8.9 (Afanas'ev and Stesmans, 2000)."], "this_stack": {"electron_barrier_ev": 3.032, "hole_barrier_ev": 3.474, "r2scan_gap_at_one_k_point_ev": 0.385}, "mean_of_all_stacks": {"electron_barrier_ev": 2.792, "hole_barrier_ev": 3.714, "percent_with_a_gap": 90.0}, "partly_crystallised": false, "strongest_bragg_peak_of_the_cations": 0.135, "mean_atom_of_the_channel_faces": {"bonds_to_insulator_anions": 2.062, "bonds_to_insulator_cations": 0.0, "bonds_along_the_face": 0.0, "share_with_under_four_bonds": 0.062}, "largest_force_left_ev_angstrom": 0.271, "quench_ps": 13.8, "structure_from_learned_potential": {"lattice_angstrom": [[11.229, 0.0, 0.0], [0.0, 11.229, 0.0], [0.0, 0.0, 31.406]], "sites_fractional": [["Ge", 0.0402, 0.0038, 0.4484], ["Ge", 0.2264, 0.2388, 0.4452], ["Ge", 0.9972, 0.5016, 0.4392], ["Ge", 0.2708, 0.7517, 0.4439], ["Ge", 0.4789, 0.9741, 0.4378], ["Ge", 0.7619, 0.2418, 0.4554], ["Ge", 0.5243, 0.531, 0.4503], ["Ge", 0.7422, 0.7563, 0.4539], ["Ge", 0.3725, 0.1308, 0.401], ["Ge", 0.3812, 0.6148, 0.3991], ["Ge", 0.8825, 0.1168, 0.4068], ["Ge", 0.8676, 0.6376, 0.4015], ["Si", 0.1262, 0.3766, 0.3982], ["Si", 0.135, 0.8696, 0.3996], ["Si", 0.638, 0.3775, 0.4094], ["Si", 0.6322, 0.8727, 0.3988], ["Si", 0.2515, 0.0009, 0.3572], ["Si", 0.2504, 0.4977, 0.3568], ["Si", 0.7525, 0.0026, 0.359], ["Si", 0.7498, 0.4989, 0.3599], ["Ge", 0.9986, 0.2477, 0.3585], ["Ge", 0.0011, 0.7534, 0.3576], ["Ge", 0.5072, 0.2588, 0.3612], ["Ge", 0.5026, 0.7501, 0.3566], ["Ge", 0.1264, 0.1236, 0.3129], ["Ge", 0.3736, 0.3764, 0.3129], ["Ge", 0.1264, 0.6236, 0.3129], ["Ge", 0.3736, 0.8764, 0.3129], ["Ge", 0.6264, 0.1236, 0.3129], ["Ge", 0.8736, 0.3764, 0.3129], ["Ge", 0.6264, 0.6236, 0.3129], ["Ge", 0.8736, 0.8764, 0.3129], ["Ge", 0.0014, 0.9986, 0.2672], ["Ge", 0.2486, 0.2514, 0.2672], ["Ge", 0.0014, 0.4986, 0.2672], ["Ge", 0.2486, 0.7514, 0.2672], ["Ge", 0.5014, 0.9986, 0.2672], ["Ge", 0.7486, 0.2514, 0.2672], ["Ge", 0.5014, 0.4986, 0.2672], ["Ge", 0.7486, 0.7514, 0.2672], ["Ge", 0.3736, 0.1236, 0.2225], ["Ge", 0.3736, 0.6236, 0.2225], ["Ge", 0.8736, 0.1236, 0.2225], ["Ge", 0.8736, 0.6236, 0.2225], ["Si", 0.1264, 0.3764, 0.2225], ["Si", 0.1264, 0.8764, 0.2225], ["Si", 0.6264, 0.3764, 0.2225], ["Si", 0.6264, 0.8764, 0.2225], ["Si", 0.2486, 0.9986, 0.1788], ["Si", 0.2486, 0.4986, 0.1788], ["Si", 0.7486, 0.9986, 0.1788], ["Si", 0.7486, 0.4986, 0.1788], ["Ge", 0.0014, 0.2514, 0.1788], ["Ge", 0.0014, 0.7514, 0.1788], ["Ge", 0.5014, 0.2514, 0.1788], ["Ge", 0.5014, 0.7514, 0.1788], ["Ge", 0.1264, 0.1236, 0.1341], ["Ge", 0.3736, 0.3764, 0.1341], ["Ge", 0.1264, 0.6236, 0.1341], ["Ge", 0.3736, 0.8764, 0.1341], ["Ge", 0.6264, 0.1236, 0.1341], ["Ge", 0.8736, 0.3764, 0.1341], ["Ge", 0.6264, 0.6236, 0.1341], ["Ge", 0.8736, 0.8764, 0.1341], ["Ge", 0.9994, 0.9993, 0.087], ["Ge", 0.2547, 0.2494, 0.09], ["Ge", 0.0066, 0.497, 0.089], ["Ge", 0.2535, 0.7534, 0.0875], ["Ge", 0.5092, 0.9915, 0.0883], ["Ge", 0.7461, 0.2546, 0.0852], ["Ge", 0.5008, 0.5023, 0.0874], ["Ge", 0.7579, 0.7462, 0.0874], ["Ge", 0.375, 0.1137, 0.0486], ["Ge", 0.3879, 0.6373, 0.0411], ["Ge", 0.8719, 0.1243, 0.0396], ["Ge", 0.8625, 0.5957, 0.0432], ["Si", 0.1506, 0.3899, 0.0463], ["Si", 0.1257, 0.8731, 0.0435], ["Si", 0.6211, 0.3832, 0.0408], ["Si", 0.6423, 0.8801, 0.0425], ["Si", 0.2315, 0.0193, 0.0055], ["Si", 0.253, 0.532, 0.9977], ["Si", 0.7714, 0.9786, 0.9935], ["Si", 0.6864, 0.496, 0.9807], ["Ge", 0.0339, 0.2498, 0.0066], ["Ge", 0.0216, 0.7109, 0.0072], ["Ge", 0.4845, 0.2464, 0.0026], ["Ge", 0.5452, 0.7399, 0.9949], ["O", 0.8, 0.9425, 0.8184], ["O", 0.5875, 0.4483, 0.6015], ["B", 0.8127, 0.2695, 0.6116], ["Hf", 0.0244, 0.8153, 0.6284], ["B", 0.872, 0.0471, 0.8235], ["O", 0.9328, 0.0361, 0.5398], ["O", 0.6738, 0.0427, 0.5354], ["B", 0.0, 0.9365, 0.5346], ["O", 0.1605, 0.2879, 0.8098], ["B", 0.8572, 0.1559, 0.7492], ["O", 0.2498, 0.6009, 0.8598], ["O", 0.2439, 0.5989, 0.7113], ["O", 0.4013, 0.6822, 0.5811], ["Hf", 0.9427, 0.4798, 0.6441], ["O", 0.8997, 0.7853, 0.6779], ["O", 0.7957, 0.7027, 0.7391], ["O", 0.8205, 0.2572, 0.9122], ["O", 0.424, 0.955, 0.7969], ["B", 0.7862, 0.3617, 0.7564], ["O", 0.7147, 0.2239, 0.5909], ["B", 0.9041, 0.8228, 0.9453], ["O", 0.1465, 0.1335, 0.9893], ["B", 0.504, 0.192, 0.8574], ["O", 0.8921, 0.4013, 0.4613], ["B", 0.9013, 0.5503, 0.8379], ["O", 0.9942, 0.74, 0.9499], ["O", 0.2656, 0.2934, 0.7166], ["O", 0.3699, 0.2778, 0.9619], ["O", 0.1757, 0.0556, 0.6949], ["O", 0.8737, 0.6642, 0.8311], ["Hf", 0.328, 0.7881, 0.6246], ["Hf", 0.608, 0.9375, 0.8146], ["O", 0.078, 0.7781, 0.8689], ["O", 0.8725, 0.8742, 0.9838], ["O", 0.6403, 0.7934, 0.7803], ["O", 0.347, 0.4237, 0.5731], ["O", 0.9666, 0.4268, 0.5344], ["O", 0.0056, 0.5043, 0.8151], ["B", 0.3416, 0.0252, 0.7649], ["O", 0.2703, 0.7001, 0.4958], ["B", 0.3286, 0.0022, 0.5521], ["O", 0.7005, 0.8748, 0.7146], ["O", 0.3125, 0.0953, 0.5306], ["O", 0.5912, 0.1824, 0.9692], ["Hf", 0.9185, 0.8249, 0.8502], ["O", 0.203, 0.1093, 0.8865], ["O", 0.766, 0.9318, 0.6169], ["B", 0.9968, 0.4553, 0.7733], ["O", 0.8825, 0.576, 0.6898], ["O", 0.0388, 0.9092, 0.4939], ["Hf", 0.1787, 0.4363, 0.6944], ["O", 0.9811, 0.9877, 0.6471], ["O", 0.8239, 0.1134, 0.8615], ["O", 0.8197, 0.4728, 0.9613], ["Hf", 0.9259, 0.4119, 0.917], ["B", 0.7097, 0.7901, 0.7451], ["O", 0.517, 0.9901, 0.492], ["O", 0.0883, 0.4695, 0.7479], ["O", 0.1767, 0.6995, 0.6104], ["O", 0.3412, 0.9754, 0.6592], ["O", 0.3517, 0.8862, 0.4467], ["Hf", 0.1551, 0.6746, 0.9091], ["O", 0.9822, 0.6313, 0.6085], ["O", 0.4028, 0.1113, 0.7372], ["O", 0.0742, 0.5514, 0.4856], ["O", 0.4824, 0.2598, 0.6763], ["O", 0.5306, 0.2738, 0.8898], ["B", 0.3391, 0.6022, 0.6854], ["O", 0.6675, 0.6369, 0.99], ["O", 0.1245, 0.1299, 0.4643], ["B", 0.8863, 0.2036, 0.879], ["O", 0.2583, 0.7965, 0.9371], ["O", 0.7291, 0.0148, 0.9467], ["Hf", 0.1704, 0.4436, 0.8457], ["Hf", 0.5855, 0.1687, 0.7258], ["O", 0.3178, 0.5157, 0.9522], ["B", 0.3199, 0.8982, 0.9332], ["B", 0.1076, 0.5939, 0.6016], ["Hf", 0.1226, 0.1251, 0.8323], ["O", 0.4575, 0.5194, 0.5006], ["O", 0.765, 0.4821, 0.5192], ["O", 0.6972, 0.44, 0.7595], ["B", 0.2289, 0.9572, 0.6775], ["O", 0.134, 0.5504, 0.557], ["O", 0.366, 0.7465, 0.7932], ["Hf", 0.2183, 0.2257, 0.9317], ["O", 0.3101, 0.4449, 0.8021], ["B", 0.5119, 0.8455, 0.9047], ["Hf", 0.3294, 0.5844, 0.5388], ["Hf", 0.3301, 0.2699, 0.778], ["Hf", 0.4072, 0.5899, 0.8168], ["O", 0.5363, 0.7787, 0.9408], ["B", 0.0529, 0.5075, 0.5259], ["O", 0.2979, 0.9123, 0.7474], ["O", 0.2502, 0.0928, 0.7878], ["O", 0.6559, 0.1218, 0.4638], ["O", 0.5749, 0.0906, 0.8623], ["O", 0.5369, 0.2876, 0.5252], ["Hf", 0.3725, 0.2687, 0.5418], ["O", 0.5841, 0.4487, 0.9489], ["O", 0.0552, 0.3049, 0.9515], ["O", 0.124, 0.4977, 0.6335], ["O", 0.6161, 0.657, 0.4552], ["O", 0.4, 0.6992, 0.672], ["O", 0.0262, 0.8642, 0.5681], ["Hf", 0.4499, 0.3813, 0.6281], ["O", 0.4095, 0.9152, 0.9049], ["O", 0.8569, 0.8465, 0.9074], ["B", 0.6184, 0.0552, 0.4982], ["O", 0.1365, 0.6119, 0.9835], ["O", 0.4817, 0.5353, 0.8698], ["Hf", 0.8018, 0.969, 0.6771], ["O", 0.3936, 0.2172, 0.6052], ["O", 0.1761, 0.8545, 0.6633], ["O", 0.8205, 0.3894, 0.6117], ["O", 0.4232, 0.2123, 0.8279], ["O", 0.9071, 0.1037, 0.7145], ["O", 0.0108, 0.3421, 0.6789], ["O", 0.993, 0.9985, 0.8348], ["O", 0.8044, 0.2786, 0.51], ["O", 0.9946, 0.2469, 0.869], ["Hf", 0.7969, 0.0592, 0.5774], ["O", 0.6279, 0.0712, 0.774], ["Hf", 0.3288, 0.1612, 0.6685], ["B", 0.3619, 0.8565, 0.779], ["O", 0.0679, 0.5096, 0.8991], ["O", 0.9001, 0.3879, 0.7652], ["Hf", 0.6667, 0.152, 0.9145], ["O", 0.3591, 0.4877, 0.6673], ["O", 0.581, 0.8463, 0.8702], ["O", 0.8956, 0.186, 0.6215], ["O", 0.5185, 0.535, 0.7729], ["O", 0.8915, 0.1312, 0.7893], ["B", 0.8617, 0.4057, 0.5068], ["B", 0.8589, 0.6902, 0.7022], ["O", 0.2956, 0.9955, 0.9597], ["O", 0.7668, 0.2455, 0.7423], ["O", 0.8475, 0.4752, 0.8651], ["O", 0.6806, 0.0973, 0.6805], ["B", 0.5741, 0.4326, 0.7638], ["O", 0.1824, 0.2198, 0.6395], ["O", 0.5158, 0.3253, 0.7587], ["Hf", 0.4398, 0.4256, 0.9144], ["Hf", 0.6683, 0.3723, 0.5533], ["Hf", 0.0364, 0.1552, 0.6658], ["O", 0.3374, 0.9128, 0.5752], ["O", 0.2762, 0.3139, 0.4905], ["O", 0.2651, 0.3536, 0.8907]]}, "structure_after_r2scan": {"lattice_angstrom": [[11.229, 0.0, 0.0], [0.0, 11.229, 0.0], [0.0, 0.0, 31.406]], "sites_fractional": [["Ge", 0.0252, 0.0035, 0.4457], ["Ge", 0.2131, 0.2364, 0.4438], ["Ge", 0.9808, 0.4975, 0.4371], ["Ge", 0.2644, 0.755, 0.4443], ["Ge", 0.4804, 0.9637, 0.4433], ["Ge", 0.7475, 0.2423, 0.4513], ["Ge", 0.51, 0.5243, 0.4522], ["Ge", 0.7276, 0.742, 0.4654], ["Ge", 0.3724, 0.1245, 0.404], ["Ge", 0.3733, 0.6151, 0.3996], ["Ge", 0.873, 0.1174, 0.4047], ["Ge", 0.8553, 0.6477, 0.4021], ["Si", 0.1174, 0.3753, 0.3964], ["Si", 0.1291, 0.8702, 0.3996], ["Si", 0.6262, 0.3778, 0.4077], ["Si", 0.6342, 0.8645, 0.4008], ["Si", 0.2511, 0.9992, 0.3585], ["Si", 0.2467, 0.4964, 0.3565], ["Si", 0.7465, 0.9971, 0.3588], ["Si", 0.7474, 0.5007, 0.3606], ["Ge", 0.9944, 0.2439, 0.3575], ["Ge", 0.9987, 0.7501, 0.3575], ["Ge", 0.5023, 0.254, 0.3609], ["Ge", 0.501, 0.7488, 0.3582], ["Ge", 0.1264, 0.1236, 0.3129], ["Ge", 0.3736, 0.3764, 0.3129], ["Ge", 0.1264, 0.6236, 0.3129], ["Ge", 0.3736, 0.8764, 0.3129], ["Ge", 0.6264, 0.1236, 0.3129], ["Ge", 0.8736, 0.3764, 0.3129], ["Ge", 0.6264, 0.6236, 0.3129], ["Ge", 0.8736, 0.8764, 0.3129], ["Ge", 0.0014, 0.9986, 0.2672], ["Ge", 0.2486, 0.2514, 0.2672], ["Ge", 0.0014, 0.4986, 0.2672], ["Ge", 0.2486, 0.7514, 0.2672], ["Ge", 0.5014, 0.9986, 0.2672], ["Ge", 0.7486, 0.2514, 0.2672], ["Ge", 0.5014, 0.4986, 0.2672], ["Ge", 0.7486, 0.7514, 0.2672], ["Ge", 0.3736, 0.1236, 0.2225], ["Ge", 0.3736, 0.6236, 0.2225], ["Ge", 0.8736, 0.1236, 0.2225], ["Ge", 0.8736, 0.6236, 0.2225], ["Si", 0.1264, 0.3764, 0.2225], ["Si", 0.1264, 0.8764, 0.2225], ["Si", 0.6264, 0.3764, 0.2225], ["Si", 0.6264, 0.8764, 0.2225], ["Si", 0.2486, 0.9986, 0.1788], ["Si", 0.2486, 0.4986, 0.1788], ["Si", 0.7486, 0.9986, 0.1788], ["Si", 0.7486, 0.4986, 0.1788], ["Ge", 0.0014, 0.2514, 0.1788], ["Ge", 0.0014, 0.7514, 0.1788], ["Ge", 0.5014, 0.2514, 0.1788], ["Ge", 0.5014, 0.7514, 0.1788], ["Ge", 0.1264, 0.1236, 0.1341], ["Ge", 0.3736, 0.3764, 0.1341], ["Ge", 0.1264, 0.6236, 0.1341], ["Ge", 0.3736, 0.8764, 0.1341], ["Ge", 0.6264, 0.1236, 0.1341], ["Ge", 0.8736, 0.3764, 0.1341], ["Ge", 0.6264, 0.6236, 0.1341], ["Ge", 0.8736, 0.8764, 0.1341], ["Ge", 0.9945, 0.0014, 0.0872], ["Ge", 0.2521, 0.2501, 0.0899], ["Ge", 0.0051, 0.5001, 0.0894], ["Ge", 0.2509, 0.7539, 0.0879], ["Ge", 0.5062, 0.9922, 0.0889], ["Ge", 0.7425, 0.2533, 0.0856], ["Ge", 0.4984, 0.5027, 0.088], ["Ge", 0.7566, 0.7454, 0.0871], ["Ge", 0.3664, 0.1074, 0.0485], ["Ge", 0.3798, 0.6334, 0.041], ["Ge", 0.8612, 0.1211, 0.0382], ["Ge", 0.8539, 0.5881, 0.0431], ["Si", 0.1427, 0.3878, 0.0459], ["Si", 0.1152, 0.8685, 0.0444], ["Si", 0.6106, 0.3759, 0.0418], ["Si", 0.632, 0.8743, 0.0426], ["Si", 0.2171, 0.0157, 0.0074], ["Si", 0.242, 0.5296, 0.998], ["Si", 0.7575, 0.9727, 0.9938], ["Si", 0.6688, 0.4859, 0.9816], ["Ge", 0.0213, 0.2479, 0.0084], ["Ge", 0.0102, 0.7068, 0.0088], ["Ge", 0.4711, 0.242, 0.0029], ["Ge", 0.5364, 0.7321, 0.9945], ["O", 0.7674, 0.932, 0.8191], ["O", 0.5447, 0.4237, 0.5991], ["B", 0.7809, 0.2576, 0.601], ["Hf", 0.9679, 0.8044, 0.6228], ["B", 0.84, 0.0367, 0.8228], ["O", 0.9726, 0.0581, 0.5451], ["O", 0.7372, 0.0171, 0.52], ["B", 0.9763, 0.9441, 0.5319], ["O", 0.1363, 0.2779, 0.815], ["B", 0.8187, 0.1469, 0.748], ["O", 0.2267, 0.5959, 0.8601], ["O", 0.1728, 0.5716, 0.7074], ["O", 0.3452, 0.6629, 0.5818], ["Hf", 0.8863, 0.4725, 0.6388], ["O", 0.852, 0.7812, 0.6736], ["O", 0.7492, 0.7007, 0.7347], ["O", 0.7936, 0.2475, 0.9124], ["O", 0.3911, 0.9454, 0.7955], ["B", 0.7424, 0.3633, 0.7493], ["O", 0.6943, 0.1965, 0.58], ["B", 0.8874, 0.8138, 0.9455], ["O", 0.134, 0.1323, 0.9927], ["B", 0.4786, 0.1826, 0.8569], ["O", 0.8601, 0.4125, 0.4576], ["B", 0.8784, 0.5393, 0.8374], ["O", 0.9815, 0.736, 0.9508], ["O", 0.2307, 0.2821, 0.7196], ["O", 0.3539, 0.2712, 0.9624], ["O", 0.1228, 0.0501, 0.6909], ["O", 0.8535, 0.6539, 0.8299], ["Hf", 0.2745, 0.775, 0.6237], ["Hf", 0.5756, 0.931, 0.8131], ["O", 0.053, 0.7744, 0.8693], ["O", 0.8586, 0.8695, 0.9835], ["O", 0.5972, 0.7919, 0.7761], ["O", 0.3083, 0.408, 0.5703], ["O", 0.9203, 0.4398, 0.5323], ["O", 0.9806, 0.488, 0.8146], ["B", 0.3069, 0.0153, 0.7644], ["O", 0.2414, 0.6896, 0.4936], ["B", 0.2896, 0.9826, 0.5482], ["O", 0.6398, 0.8602, 0.7061], ["O", 0.2871, 0.0751, 0.5258], ["O", 0.5794, 0.1809, 0.9694], ["Hf", 0.8929, 0.8153, 0.8498], ["O", 0.1778, 0.1017, 0.8881], ["O", 0.7152, 0.9327, 0.6122], ["B", 0.9537, 0.434, 0.7745], ["O", 0.8313, 0.5719, 0.6846], ["O", 0.0006, 0.9089, 0.4908], ["Hf", 0.1221, 0.403, 0.6907], ["O", 0.9253, 0.988, 0.6387], ["O", 0.7935, 0.1051, 0.8608], ["O", 0.8001, 0.4602, 0.961], ["Hf", 0.9048, 0.4009, 0.9167], ["B", 0.659, 0.7841, 0.7392], ["O", 0.5427, 0.9716, 0.4955], ["O", 0.0396, 0.4107, 0.7477], ["O", 0.1191, 0.693, 0.6099], ["O", 0.2904, 0.9682, 0.6574], ["O", 0.3607, 0.8727, 0.458], ["Hf", 0.1358, 0.673, 0.9091], ["O", 0.9291, 0.6226, 0.603], ["O", 0.368, 0.0991, 0.7357], ["O", 0.0614, 0.5303, 0.4844], ["O", 0.4398, 0.2513, 0.675], ["O", 0.507, 0.262, 0.8899], ["B", 0.271, 0.5823, 0.6832], ["O", 0.6556, 0.6266, 0.9931], ["O", 0.1116, 0.1268, 0.4616], ["B", 0.8568, 0.1942, 0.8788], ["O", 0.2504, 0.7943, 0.9314], ["O", 0.7092, 0.0059, 0.9472], ["Hf", 0.1465, 0.4376, 0.8476], ["Hf", 0.5465, 0.164, 0.7246], ["O", 0.3042, 0.5105, 0.9524], ["B", 0.312, 0.8962, 0.9354], ["B", 0.0568, 0.5838, 0.5994], ["Hf", 0.0963, 0.1149, 0.8345], ["O", 0.4382, 0.5125, 0.5019], ["O", 0.7157, 0.4764, 0.5135], ["O", 0.6466, 0.429, 0.7382], ["B", 0.1745, 0.9543, 0.6717], ["O", 0.0958, 0.5448, 0.5563], ["O", 0.331, 0.7369, 0.7919], ["Hf", 0.2011, 0.2176, 0.9334], ["O", 0.2786, 0.4401, 0.8017], ["B", 0.503, 0.8305, 0.9068], ["Hf", 0.2933, 0.5668, 0.5354], ["Hf", 0.2968, 0.2639, 0.7792], ["Hf", 0.3799, 0.5824, 0.8161], ["O", 0.5327, 0.749, 0.9381], ["B", 0.0195, 0.5029, 0.5242], ["O", 0.2596, 0.9041, 0.7474], ["O", 0.2189, 0.0841, 0.7883], ["O", 0.6451, 0.1215, 0.4614], ["O", 0.5485, 0.0803, 0.8606], ["O", 0.4995, 0.2648, 0.5249], ["Hf", 0.336, 0.249, 0.5414], ["O", 0.5626, 0.4465, 0.9498], ["O", 0.0359, 0.2956, 0.9519], ["O", 0.0656, 0.4865, 0.6306], ["O", 0.5998, 0.6518, 0.454], ["O", 0.3295, 0.6843, 0.6729], ["O", 0.9397, 0.8604, 0.5628], ["Hf", 0.4025, 0.371, 0.6263], ["O", 0.4202, 0.9184, 0.9182], ["O", 0.8341, 0.8298, 0.908], ["B", 0.6446, 0.0397, 0.4943], ["O", 0.1297, 0.6152, 0.984], ["O", 0.4578, 0.5216, 0.8676], ["Hf", 0.746, 0.9608, 0.6721], ["O", 0.338, 0.2046, 0.6061], ["O", 0.1182, 0.8555, 0.6566], ["O", 0.7721, 0.3776, 0.6027], ["O", 0.3964, 0.2047, 0.828], ["O", 0.8641, 0.094, 0.712], ["O", 0.9432, 0.3343, 0.6762], ["O", 0.9616, 0.9917, 0.8341], ["O", 0.781, 0.2815, 0.506], ["O", 0.9657, 0.2361, 0.8693], ["Hf", 0.8117, 0.0399, 0.5757], ["O", 0.5969, 0.0623, 0.771], ["Hf", 0.2859, 0.1554, 0.6703], ["B", 0.3266, 0.8472, 0.7778], ["O", 0.0449, 0.5056, 0.9002], ["O", 0.8346, 0.4132, 0.7701], ["Hf", 0.6427, 0.1396, 0.9138], ["O", 0.3036, 0.4724, 0.6644], ["O", 0.5498, 0.8309, 0.8677], ["O", 0.8761, 0.1911, 0.6127], ["O", 0.4865, 0.5286, 0.7703], ["O", 0.853, 0.1194, 0.7876], ["B", 0.8228, 0.411, 0.5029], ["B", 0.8102, 0.6855, 0.6976], ["O", 0.2684, 0.9913, 0.9598], ["O", 0.7358, 0.2418, 0.7411], ["O", 0.8252, 0.4674, 0.8659], ["O", 0.6395, 0.0982, 0.6781], ["B", 0.533, 0.4271, 0.7559], ["O", 0.1366, 0.2414, 0.649], ["O", 0.4758, 0.3184, 0.7578], ["Hf", 0.4214, 0.4173, 0.9142], ["Hf", 0.6308, 0.3584, 0.5495], ["Hf", 0.9832, 0.1523, 0.6642], ["O", 0.2866, 0.8953, 0.5725], ["O", 0.2486, 0.3117, 0.4908], ["O", 0.2427, 0.3472, 0.8926]]}, "definitions": "The barrier for holes is the channel's valence edge less the insulator's, and that for electrons is the insulator's conduction edge less the channel's. By our own rule, the glass's valence edge passes over one filled level for every 20 anions, which in oxides usually puts it 0.2 to 0.7 eV under the highest, and with nitrogen can put it further. Its conduction edge passes over up to as many empty levels that are spread over fewer than ten atoms.", "run_times": ["r²SCAN and HSE06 on the channel's crystal in our DFT code (8 atoms): 227 s on 16 vCPUs (AMD EPYC).", "melt, quench and vibrations of the glass with PET-MAD, 6 runs (110 atoms): 899 to 1,088 s each on 4 vCPUs (Intel Xeon).", "r²SCAN relaxation of the glass in our DFT code, 6 runs (110 atoms): 247 to 1,365 s each on 16 vCPUs (AMD EPYC, Intel Xeon).", "levels of the glass in our DFT code, once with HSE06 and twice with dielectric-dependent PBE0, 6 runs (110 atoms): 320 to 625 s each on 16 vCPUs (AMD EPYC, Intel Xeon).", "melt and quench of the insulator on the channel with PET-MAD, 10 runs (236 atoms): 1,027 to 1,796 s each on 16 vCPUs (AMD EPYC).", "r²SCAN relaxation of the stack in our DFT code, 10 runs (236 atoms): 247 to 826 s each on 16 vCPUs (AMD EPYC, Intel Xeon)."]}